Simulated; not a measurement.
{"formula": "Tl5Hg2I4Br5", "space_group": "I4/mcm", "property": "effective masses", "method": {"name": "r²SCAN+rVV10 without spin–orbit coupling or phonons, as the bare bands' conductivity masses, averaged over each edge's carriers at 300 K", "program": "The DFT code and BoltzTraP2 26.3.1", "known_error": "Without spin–orbit coupling, masses in compounds of Tl, Pb, Bi, Po or At can be far off, and in our tests on two lead chalcogenides were about four times the measured ones or more."}, "notes": ["A carrier's mass is the harmonic mean over directions.", "The distance to the next band is the least at one k-point, among the states within 0.1 eV of the edge.", "A density-of-states mass gives the effective density of states at 300 K, and can lie under the conductivity mass where a band isn't parabolic.", "Spin–orbit coupling on its heavy atoms can change the masses markedly.", "Coordinates of k are in the reciprocal axes of the conventional cell.", "The remaining notes are on the crystal's structure and ground state.", "Without spin–orbit coupling, the gap in r²SCAN+rVV10 of a halide of Tl or Pb is typically about 10% too narrow.", "With spin–orbit coupling a gap in r²SCAN+rVV10 is usually too narrow, so it needn't be nearer the real one than the gap without."], "caution": "The crystal's structure or ground state is in some doubt; see the notes after the results.", "values": {"electron_mass_mₑ": 1.3, "electron_masses_by_direction_mₑ": {"in the ab plane": 1.1, "along c": 1.7}, "electron_density_of_states_mass_mₑ": 2.7, "effective_density_of_conduction_states_at_300_K_per_cm3": 1.1e+20, "conduction_bottom_at": "zone-boundary point k = (0.5, 0.5, 0)", "distance_to_the_next_conduction_band_eV": 0.0, "hole_mass_mₑ": 1.8, "hole_masses_by_direction_mₑ": {"in the ab plane": 1.6, "along c": 2.5}, "hole_density_of_states_mass_mₑ": 1.6, "effective_density_of_valence_states_at_300_K_per_cm3": 5.2e+19, "valence_top_at": "Γ", "distance_to_the_next_valence_band_eV": 0.0}, "structure": {"cell": {"a": 8.524, "c": 30.334}, "sites": [["Tl", "4a", 0, 0, 0.25], ["Tl", "8f", 0, 0, 0.1084], ["Tl", "8h", 0.148, 0.648, 0], ["Hg", "8g", 0, 0.5, 0.1408], ["I", "16l", 0.1927, 0.6927, 0.1891], ["Br", "4c", 0, 0, 0], ["Br", "16l", 0.1583, 0.6583, 0.425]], "relaxed_in": "r²SCAN+rVV10", "starting_structure": "a measured one from the Crystallography Open Database"}, "ground_state": {"method": "r²SCAN+rVV10", "program": "dft", "energy_above_hull_meV_per_atom": 0, "magnetic_order": "none"}, "notes_on_the_results": {"notes": ["The remaining notes are on the crystal's structure and ground state.", "The ground state's band edges weren't searched for again with spin–orbit coupling, so its gap with that may be too wide."]}, "run_times": {"this_property": ["r²SCAN+rVV10 single point with band energies, 6 runs (32 atoms, 9 k-points): from 10 s (bands at 12 k-points) to 4.0 min (bands at 320 k-points) on 16 vCPUs, summing to 11 min.", "r²SCAN+rVV10 single point with band energies (32 atoms, 9 k-points, bands at 1 k-point): 22 s on 4 vCPUs (Intel Xeon).", "BoltzTraP2, band interpolation and Boltzmann transport (32 atoms, 15 bands, 251 irreducible k-points): 9 s on 4 vCPUs (Intel Xeon).", "Together these used 2.9 vCPU-hours."]}}